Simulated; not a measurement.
{"formula": "Ti2O(PO4)2·2H2O", "space_group": "P-1", "property": "band gap", "method": {"name": "HSE06, without phonons or spin–orbit coupling, but for the values that name the coupling", "program": "dft"}, "notes": ["Coordinates of k are in the reciprocal axes of the conventional cell."], "values": {"band_gap_eV": 4.51, "gap_type": "direct", "valence_top_at": "zone-boundary point k = (0, 0.5, 0)", "conduction_bottom_at": "zone-boundary point k = (0, 0.5, 0)", "least_direct_gap_eV": 4.51, "band_gap_with_spin_orbit_eV": 4.51}, "structure": {"cell": {"a": 5.166, "b": 8.725, "c": 9.787, "alpha": 73.41, "beta": 85.64, "gamma": 85.23}, "sites": [["Ti", "2i", 0.0541, 0.3721, 0.3058], ["Ti", "2i", 0.2658, 0.7629, 0.1608], ["H", "2i", 0.1462, 0.852, 0.4621], ["H", "2i", 0.2323, 0.6611, 0.9019], ["H", "2i", 0.4174, 0.5481, 0.8246], ["H", "2i", 0.3731, 0.7898, 0.5605], ["P", "2i", 0.2197, 0.172, 0.068], ["P", "2i", 0.2489, 0.3172, 0.6206], ["O", "2i", 0.0414, 0.7777, 1.0017], ["O", "2i", 0.031, 0.2176, 0.7083], ["O", "2i", 0.2031, 0.225, 0.206], ["O", "2i", 0.1883, 0.8224, 0.5616], ["O", "2i", 0.1912, 0.4952, 0.611], ["O", "2i", 0.2416, 0.5354, 0.2131], ["O", "2i", 0.2446, 0.6012, 0.8308], ["O", "2i", 0.2685, 0.2954, 0.4686], ["O", "2i", 0.2763, 0.9918, 0.1049], ["O", "2i", 0.4388, 0.2583, 0.9686], ["O", "2i", 0.4901, 0.7442, 0.3151]], "relaxed_in": "r²SCAN", "starting_structure": "a measured one from the Crystallography Open Database"}, "ground_state": {"method": "r²SCAN", "program": "dft", "energy_above_hull_meV_per_atom": 0, "band_gap_eV": 3.23, "magnetic_order": "none"}, "notes_on_the_results": {"notes": ["Spin–orbit coupling doesn't change the gap in r²SCAN on this structure, and so is taken not to change HSE06's."], "on_the_method": {"known_error": "In our tests on 35 oxides of early transition metals to which it gave over 4 eV, HSE06's gap was always wider than the measured one, mostly an edge of absorption, by 1.0 eV on average."}}, "run_times": {"this_property": ["HSE06 single point with band energies (38 atoms, 18 k-points, bands at 6 k-points): 35 s on 16 vCPUs (AMD EPYC).", "r²SCAN+SOC single point with band energies (38 atoms, 24 k-points, with a search for the band edges over many further k-points): 24 s on 16 vCPUs (AMD EPYC).", "Together these used 16 vCPU-minutes.", "Of these, the runs added for a study of the band edges with spin–orbit coupling (methods run: r²SCAN+SOC) used 6.4 vCPU-minutes.", "A calculation may also rest on runs that weren't added for it."]}}